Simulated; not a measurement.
{"series": "Ru(CH3C(CH2)CH3)Cl3* → RuCl3* + CH3C(CH2)CH3*, on the clean faces of conductors", "what_changes": "the face", "about": "These values are gathered from the members' own records, and the series may have further members that aren't given here. A pair of members is compared in the methods that have both. The methods disagree on it if two put it in opposite orders, each by more than any stated margin, and it's otherwise too close to tell if one is within that margin. Signs are counted likewise. A percentage is null where the mean size is within the margin. Agreement between methods doesn't show that they're right.", "quantities": [{"quantity": "the reaction's energy, in eV", "methods_and_checks": ["Plane-wave PAW DFT. rev-vdW-DF2 made the structures and vibrations, from starts that learned potentials proposed, and r²SCAN+rVV10, optB88-vdW and RPBE are single points on those structures. optB88-vdW is close kin to rev-vdW-DF2, so their agreement shows little, and RPBE has no dispersion, so it binds large fragments too weakly. A star marks what is adsorbed. Each fragment is alone in its cell on a clean face, where a film that grows is crowded and rough. Energies are electronic, with no zero-point energy unless they say so. Against 9 binding energies of H, O and small molecules on Ru, Rh and Ir, derived from measurements, the mean absolute error was 0.33 eV (29% of the mean size) in rev-vdW-DF2, 0.49 (43%) in r²SCAN+rVV10, 0.33 (29%) in optB88-vdW and 0.29 (25%) in RPBE. In rev-vdW-DF2, all of them were too strong. RPBE's error is mostly that of NH₃ and two alkanes, which it binds too weakly or not at all. In rev-vdW-DF2, 7 differences between them of over 0.2 eV (0.61 on average) were 25% off, and 100% had the right sign. So rev-vdW-DF2 missed our pass mark (0.2 eV and 25%, with differences under 50% off and 85% right in sign). Trends between faces are barely tested. No measured case had a halogen, a precursor or a large ligand, or was on Mo or a compound. In all 26 whole reactions that were checked against tabulated enthalpies (of metal halides, carbonyls and RuO₄), all four methods put the way from the gaseous precursor to the film too far uphill, by a mean 1.6 to 1.9 eV a molecule (47% to 57% of the mean size). Their spread doesn't show this error, and how it's shared among the steps is unknown."], "members": [{"member": "RuAl(100)", "note": "RuCl3* is 0.34 eV higher in rev-vdW-DF2 in the lowest pose found with no bond past the usual limit.", "rev-vdW-DF2": 0.76, "r²SCAN+rVV10": 1.1, "optB88-vdW": 0.68, "RPBE": 0.48}, {"member": "RuAl(110)", "rev-vdW-DF2": 0.1, "r²SCAN+rVV10": 0.15, "optB88-vdW": 0.19, "RPBE": -0.02}], "agreement": {"margin": 0.05, "all methods but RPBE": {"on_each_member's_sign": {"agree": 2, "disagree": 0}, "on_each_pair's_order": {"agree": 1, "disagree": 0}}, "all methods": {"on_each_member's_sign": {"agree": 1, "disagree": 0, "too_close_to_tell": 1}, "on_each_pair's_order": {"agree": 1, "disagree": 0}}, "r²SCAN+rVV10 against rev-vdW-DF2": {"on_each_member's_sign": {"agree": 2, "disagree": 0}, "on_each_pair's_order": {"agree": 1, "disagree": 0}, "mean_difference": 0.195, "mean_absolute_difference_as_percent_of_the_mean_size": 45.3, "mean_absolute_difference_in_changes_between_members_as_percent_of_their_mean_size": 43.9}, "optB88-vdW against rev-vdW-DF2": {"on_each_member's_sign": {"agree": 2, "disagree": 0}, "on_each_pair's_order": {"agree": 1, "disagree": 0}, "mean_difference": 0.005, "mean_absolute_difference_as_percent_of_the_mean_size": 19.8, "mean_absolute_difference_in_changes_between_members_as_percent_of_their_mean_size": 25.8}, "RPBE against rev-vdW-DF2": {"on_each_member's_sign": {"agree": 1, "disagree": 0, "too_close_to_tell": 1}, "on_each_pair's_order": {"agree": 1, "disagree": 0}, "mean_difference": -0.2, "mean_absolute_difference_as_percent_of_the_mean_size": 46.5, "mean_absolute_difference_in_changes_between_members_as_percent_of_their_mean_size": 24.2}}}, {"quantity": "the barrier, as the rise from the reactants to the highest of them, the top and the products, in eV", "methods_and_checks": ["Plane-wave PAW DFT. rev-vdW-DF2 made the structures and vibrations, from starts that learned potentials proposed, and r²SCAN+rVV10, optB88-vdW and RPBE are single points on those structures. optB88-vdW is close kin to rev-vdW-DF2, so their agreement shows little, and RPBE has no dispersion, so it binds large fragments too weakly. A star marks what is adsorbed. Each fragment is alone in its cell on a clean face, where a film that grows is crowded and rough. Energies are electronic, with no zero-point energy unless they say so. Against 15 barriers of small molecules on Ru, Rh, Ir and NiAl, derived from measurements (three are those of functionals that match molecular beams, one of them RPBE), the mean absolute error was 0.41 eV (46% of the mean size) in rev-vdW-DF2, 0.50 (55%) in r²SCAN+rVV10, 0.35 (39%) in optB88-vdW and 0.16 (18%) in RPBE. On average rev-vdW-DF2 put the 7 from the gas 0.56 eV (77%) too low, the 5 splittings on the surface 0.29 eV (31%) too low and the 3 recombinations 0.28 eV (22%) too high. In rev-vdW-DF2, 29 differences between them of over 0.2 eV (0.87 on average) were 58% off, and 86% had the right sign. So rev-vdW-DF2 missed our pass mark (0.2 eV and 25%, with differences under 50% off and 85% right in sign). RPBE met it. Trends between faces are barely tested. No measured case had a halogen, a precursor or a large ligand, or was on Mo or a silicide. In all 26 whole reactions that were checked against tabulated enthalpies (of metal halides, carbonyls and RuO₄), all four methods put the way from the gaseous precursor to the film too far uphill, by a mean 1.6 to 1.9 eV a molecule (47% to 57% of the mean size). Their spread doesn't show this error, and how it's shared among the steps is unknown."], "members": [{"member": "RuAl(100)", "note": "On the lowest proposed path DFT couldn't converge this step's saddle, so the barrier is only an estimate, which may be too high or too low. RuCl3* is 0.34 eV higher in rev-vdW-DF2 in the lowest pose found with no bond past the usual limit.", "r²SCAN+rVV10": 1.32, "optB88-vdW": 1.12, "RPBE": 0.74}, {"member": "RuAl(110)", "rev-vdW-DF2": 0.44, "r²SCAN+rVV10": 0.52, "optB88-vdW": 0.41, "RPBE": 0.31}]}]}